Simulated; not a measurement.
{"formula": "TaV2O6", "space_group": "Amm2", "property": "core-level binding energy in X-ray photoemission", "of": {"line": "Ta 4f7/2"}, "method": {"name": "HSE06 without the valence electrons' spin–orbit coupling, with a core electron taken out of one atom in a supercell of 72 atoms, and the valence electrons relaxed (ΔSCF)", "program": "dft", "known_error": "In our tests without moments, this calculation in HSE06 put 15 measured lines of elements past Ti too low by 0.4 to 2.8 eV, so only differences between one element's crystals should be set against measurements."}, "notes": ["The spins were started in the crystal's ferromagnetic order, but without its U.", "Counted from the valence band's top, an energy tells as much of that top as of the atom's charge, and a spectrum that is counted from the Fermi level would lie higher.", "By the DFT code's own estimate, its PAW data for the atom with the hole could move these energies by up to 0.25 eV.", "The sites of Ta are numbered as the structure lists them, and a value without a site is the mean over its atoms.", "The energies are the calculation's own, with no measured line to set their scale. In the supercell, the DFT code's search for a lower state of the electrons was off. Satellites, vibrations and surfaces are left out.", "The remaining notes are on the crystal's structure and ground state.", "In our tests on oxides, the gap in r²SCAN with a U missed measured ones by 0.5 eV on average, and was about as often too wide as too narrow.", "r²SCAN+U can choose the wrong magnetic order, or give one to a crystal that really has none.", "With a U, an order of the d orbitals can distort a crystal far more than it really does."], "values": {"binding_energy_from_the_valence_band_top_eV": 24.47, "binding_energy_from_the_valence_band_top_by_site_eV": {"Ta1": 24.32, "Ta2": 24.61}, "counted_from": "the valence band's top"}, "structure": {"cell": {"a": 9.049, "b": 6.5, "c": 6.526}, "sites": [["Ta", "2a", 0, 0, 0], ["Ta", "2b", 0.5, 0, 0.4671], ["V", "4c", 0.1658, 0, 0.4961], ["V", "4c", 0.3328, 0, 0.9718], ["O", "2a", 0, 0, 0.2915], ["O", "2a", 0, 0, 0.684], ["O", "4c", 0.3346, 0, 0.2878], ["O", "4c", 0.3391, 0, 0.697], ["O", "4e", 0.5, 0.195, 0.9948], ["O", "8f", 0.1686, 0.1967, 0.9867]], "relaxed_in": "r²SCAN+U (U = 1 eV on V)", "starting_structure": "a calculated one from the Alexandria database"}, "ground_state": {"method": "r²SCAN+U", "program": "dft", "energy_above_hull_meV_per_atom": 7, "magnetic_order": "ferromagnetic"}, "notes_on_the_results": {"notes": ["The same calculation in plain r²SCAN gives a mean of 25.54 eV. Part of that difference is the core's own, and alike in all of the element's crystals.", "The hole leaves the supercell charged. The DFT code adds 0.20 eV for its periodic images, with the electrons' permittivity of 10.0 to 13.1 that it gives in PBEsol+U.", "The remaining notes are on the crystal's structure and ground state.", "The crystal's relaxation began in space group P4_2/mnm with 18 atoms in the primitive cell, and didn't keep that symmetry."]}, "run_times": {"this_property": ["HSE06 single point (18 atoms, 64 k-points, spin-polarised): 4.5 min on 16 vCPUs (Intel Xeon).", "PBEsol+U DFPT permittivity and Born charges with their ground state (18 atoms, 192 k-points, further k-points of its own for the field's response, spin-polarised): 2.2 min on 16 vCPUs (AMD EPYC).", "pydefect, image-charge correction: 2 s on 4 vCPUs (AMD EPYC).", "HSE06 ΔSCF core-level binding energy from a ground state and a core-hole run, 2 runs (72 atoms, 16 k-points, spin-polarised): 2.2 to 2.5 h each on 32 vCPUs (AMD EPYC).", "r²SCAN+U single point (18 atoms, 64 k-points, spin-polarised): 21 s on 4 vCPUs (AMD EPYC).", "r²SCAN single point (18 atoms, 64 k-points, spin-polarised): 39 s on 4 vCPUs (AMD EPYC).", "r²SCAN ΔSCF core-level binding energy from a ground state and a core-hole run, 2 runs (72 atoms, 16 k-points, spin-polarised): 2.6 to 3.2 min each on 16 vCPUs (AMD EPYC).", "Together these used 157 vCPU-hours."]}}